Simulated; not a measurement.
{"formula": "Al(SO4)(OH)", "space_group": "C2/c", "property": "lattice thermal conductivity", "of": {"temperature_K": 300}, "method": {"name": "harmonic phonons by finite displacements in r²SCAN", "program": "Our DFT code for the forces and phonopy 4.13 for the interpolation, with our own scripts for the force constants and sums", "known_error": "In our tests of r²SCAN, 11 of 136 crystals with a measured structure had an imaginary mode, and in 7 crystals whose lowest mode was at 20i to 73i cm⁻¹, VASP's lay within 9 cm⁻¹ of it."}, "notes": ["Wavevectors q are in the reciprocal axes of the conventional cell.", "The remaining notes are on the crystal's structure and ground state.", "The gap in r²SCAN is typically 20 to 30% too narrow, by our tests."], "caution": "Some of these results are doubtful; see the notes after them.", "structure": {"cell": {"a": 7.116, "b": 7.056, "c": 7.016, "beta": 119.27}, "sites": [["Al", "4a", 0, 0, 0], ["H", "4e", 0, 0.2222, 0.25], ["S", "4e", 0, 0.6234, 0.25], ["O", "4e", 0, 0.0853, 0.25], ["O", "8f", 0.0021, 0.2562, 0.5791], ["O", "8f", 0.1881, 0.502, 0.8457]], "relaxed_in": "r²SCAN", "starting_structure": "a calculated one from the Materials Project"}, "values": {"conductivity_W_per_m_K": null}, "ground_state": {"method": "r²SCAN", "program": "our DFT code", "energy_above_hull_meV_per_atom": 0, "magnetic_order": "none"}, "notes_on_the_results": {"notes": ["No conductivity was calculated, since the Boltzmann equation needs every phonon to be real.", "There are imaginary modes at 2 of the 7 wavevectors that were calculated. The lowest calculated mode is 69i cm⁻¹ at q = (0, 2/3, 0). It has 59% of its kinetic energy on O and 35% on H. H moves furthest. So the crystal would distort at 0 K, unless zero-point motion prevents it. Heat can make such a structure stable, which harmonic phonons can't show."]}, "run_times": {"this_property": ["Our DFT code, r²SCAN single point, 32 runs (16 atoms, 72 k-points): 11 to 15 s each on 4 vCPUs (AMD EPYC), summing to 7.5 min.", "Our DFT code, r²SCAN single point, 118 runs: from 7 s (32 atoms, 36 k-points) to 18 s (48 atoms, 24 k-points) on 16 vCPUs (AMD EPYC), summing to 20 min.", "Our DFT code, r²SCAN DFPT permittivity and Born charges with their ground state (16 atoms, 64 k-points, further k-points of its own for the field's response): 10 s on 16 vCPUs (AMD EPYC).", "phonopy, phonon spectrum and thermal properties from given force constants (16 atoms): 5 s on 4 vCPUs (AMD EPYC).", "phonopy, phonon density of states from given force constants (16 atoms): 4 s on 4 vCPUs (AMD EPYC).", "Together these used 5.9 vCPU-hours."]}}